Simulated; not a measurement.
{"film": "HfSi", "face": "HfSi(210)", "precursor": "HfCl4", "co_reactants": ["SiH3Cl"], "about": "A calculated cycle of thermal atomic layer deposition (ALD), in growth on one face of the film itself, so it says nothing of nucleation on another material. Its values are calculated, and use a measurement only where they say so. The precursor and the process may never have been tried, and volatility wasn't calculated. * marks an adsorbed species, (g) a gas and (s) a solid. Formulas show which atoms are joined, and no multiple bonds.", "caveat": "In rev-vdW-DF2's tests of this slab with Cl, CO and an adatom, a finer k-mesh than the energies' moved an energy of adsorption by up to 0.004 eV (0.2%), a wider cell (where the site was the same) by 0.009 eV (0.5%), and more held layers by 0.07 eV (4.1%), where the percentages are of those energies' mean size.", "series": ["Thermal ALD on HfSi(210) with SiH3Cl, in which the metal's precursor changes", "Thermal ALD on HfSi(210) from HfCl4, in which the co-reactant changes", "Thermal ALD from HfCl4 and SiH3Cl, in which the film or its face changes"], "conditions": "HfCl4 at 10 Pa for 2 s, then SiH3Cl at 100 Pa for 10 s, each followed by 5 s in vacuum.", "method": {"slab": "The slab was cut from the crystal at rev-vdW-DF2's lattice (a = 6.878, b = 3.778, c = 5.234 Å), and is 6.0 Å thick, with its lowest 42% of atoms held and Si outermost. In rev-vdW-DF2 it had the lowest surface energy of 39 endings of 9 low-index faces that aren't polar, each in its smallest cell, at chemical potentials midway between those of the film's equilibria with its two neighbouring solids.", "dft": "Plane-wave PAW DFT in our DFT code. Each adsorbed fragment and each step was calculated alone on a slab about 11 to 14 Å wide. Learned potentials proposed poses and paths, and rev-vdW-DF2 gave the structures and the adsorbates' harmonic vibrations. r²SCAN+rVV10, optB88-vdW and RPBE are single points on those. optB88-vdW is close kin to rev-vdW-DF2, so their agreement shows little. RPBE has no dispersion, and can leave a molecule unbound on those structures, which acts as a false barrier to its landing, so its kinetics means little for bulky precursors.", "network": "The steps were listed by rule: the loss of each ligand, the scissions of small fragments, chosen transfers of H and of ligands, and the ways to volatile products. A step outside that list may be faster. A metal complex or silane that any of our cycles doses is taken only in the pose in which it lands, even where a step makes it on the face. Some have a form that is lower by 0.2 to about 2 eV, so such a step can be far too slow.", "rates": "Harmonic transition-state theory, on the adsorbates' own modes less a saddle's lowest, with those under 50 cm⁻¹ raised to that, and ideal gases with their full entropy. There's no tunnelling, and equivalent paths count once. Diffusion and a molecule's landing in its adsorbed state are assumed to have no barrier. An atom joins or leaves a solid, with no barrier, as a bare adatom. On a flat face a lone one usually lies well above the solid, so the last ligand may leave more easily at a real step or island. A metal atom can also do so with one of the face's O, as at a kink, and in a further run with one halogen. Either can give etching, which may or may not be real. Where DFT's layers of a compound film's own elements, or of Al or Zn, gather into islands, atoms also pass straight between those and the solids, which can speed etching as well as growth, though a step's values are a lone adatom's. Other atoms first have to leave theirs.", "simulation": "Our own mean-field rate equations, with 15 sites a nm² and nothing fitted to measurements, ran from the clean face for up to 100 cycles. Residues can go on building up for thousands, so even a growth that isn't marked as still changing may later fall, or stop. By-products never return, one with a metal, Si or B but no C or H leaves no faster than its vapour pressure in that functional allows (where it isn't also a reactant, and the calculated solids and 100 Pa of O2 can make it up; RPBE's is often many powers of ten above the others', and can give false etching), and the face keeps its structure. In a cycle, residues stay on top and block the face, and a solid that their chemical potentials favour is only noted. The precursor was also run by itself, on the steps that all its cycles on this face share, and once more with its metal's carbides, nitrides, oxides and phosphides free to grow and one atomic layer of the film within reach. Any carbon of its own can also become graphite, with no barrier, in a third such run, and in no other. In those three its own O, and its N except on a nitride, are crowded as its other fragments are. No other solid has a surface of its own, so the model can miss the growth of an oxide that ends a real window. The cycles ended sooner only where they repeated exactly, or were very slow to integrate. Any others are marked as still changing if their deposit varied by over 5% plus 0.005 atoms a nm² in the last 30, unless they swing. A swing's mean can depend on the time steps. The metal and each calculated compound of the film's two elements can grow, with no barrier to nucleation or to mixing, though a bare metal atom reaches a compound only through its pure solid, and one atomic layer of the earlier film can react in each cycle, or in the whole of a reactant's run by itself. Many windows rest on that depth. Si or B that nothing takes up stays adsorbed, so its dose limits itself by assumption. Bare foreign adatoms that are under 1e-20 a site name no solid, unless the face also holds islands of them, or bare carbon chains.", "crowding": "A fragment's binding weakens as in DFT's layers of it, or of one with the same two or more atoms other than H, and steeply beyond the densest, which a small cell can make too sharp for a large ligand. Any other, and NH3, is raised by the layer's spreading pressure times its van der Waals footprint, and if it's volatile by at most its binding. Any attraction in DFT's layers is left out, unless single atoms gather into islands. A gas with a calculated vapour pressure counts as volatile above 1e-4 Pa, a sharp switch that can itself start or stop the growth. Only this cycle's own layers lend their curves, so another cycle on this face may crowd the same fragment differently. A molecule that may lie on top of the layer takes almost no room, so one that evaporates slowly can pile up past a layer. A metal complex's saddle is raised as its reactants are, and any other by the mean of its two sides. There are no hydrogen bonds between unlike species, so NH3 and H2O are hindered too much. In 5678 of our rev-vdW-DF2 calculations of a fragment or a saddle in a layer of another, made after this rule was chosen, the mean rise was 0.52 eV, and 0.80 eV by this rule, whose mean error was 0.50 eV (77% of the rises' mean size). 40% of those layers were of O, CO, Cl or F, and 75% on pure metals. A full layer can jam, since a step's products need their whole size in it, which can give a false lack of growth. Growth can be very sensitive to those sizes: making one residue 7% smaller cut one cycle's a hundredfold, and giving fragments that differ only in H their own sizes, in place of one, moved some onsets by over 200 K, in several functionals alike. The model also assumes that H crowds only H, that bare metal atoms crowd only each other, that a co-reactant's own O, N, halogen, Si, B, Al or Zn species crowd only each other (but for O beside a halide or oxide precursor), and that all the rest crowd each other. In DFT's layers those groups do crowd each other. The assumption stands in for a real layer's defects and for reactions on top of it, so the groups' amounts can add up to more than a real face holds. One further run has a single group."}, "checks_against_measurements": ["This model missed our pass mark against published processes (70% of each outcome right, and temperatures within 50 K, better than guessing their median and 75% in order). So did an earlier version, whose cases guided its changes. It ran at its own doses, on flat faces, and is fitted to no case, but wasn't built blind to any. Growth counted, self-limited or not, at any temperature that the paper tried, unless one foreign solid stayed favoured. The figures are rev-vdW-DF2's. Its new cases are too few for a pass. Of 6 processes that grew the metal, it grew it in 3, but all of those are just old cases with one more dose. In 6 that grew an oxide or a nitride, it grew no metal, but nothing else either. For 7 precursors, its temperatures of decomposition were a mean 219 K from the published ones (42% of the absolute temperature; +162 K with its sign), or 120 K (23%; +40 K) if their carbon can become graphite, against 85 K for guessing their median. Many of the published ones are only upper bounds, and one is disputed. On the old cases, which are no test of the changes, it grew the metal in 19 of the 24 that did (RPBE in 4, and rev-vdW-DF2 in 2 if every adsorbate crowds every other), and wrongly in 3 of the 11 that didn't. It was off by 78 K (16%; +58 K) in 18 lowest reported temperatures of growth, against 47 K for guessing, and by 267 K (50%; +255 K) in 8 of decomposition, or 126 K (24%; +37 K) with graphite, against 86 K. Temperatures outside 50 to 650 °C count as those ends, and without graphite 9 of the 15 precursors didn't decompose below 650 °C. Most of the processes that grew the metal burn the ligands of Ru, Rh or Ir, and none confirms the model's growth from a chloride, or of a silicide or an aluminide.", "The model also missed our pass mark on published processes for Co, Cu, Ni, Pt, W and four nitrides, with no silicide or aluminide among them. They were listed beforehand, but the model was then changed after runs on closely related cycles, and a few weren't calculated. In rev-vdW-DF2 it grew the metal in 13 of 15 that did (7 if every adsorbate crowds every other, and 4 in RPBE), though two of those were only a Cu precursor's own decomposition. The count stayed at 13 until more of nitrogen's steps were added, which made it 14, but that came after these results had been seen, so the gain is no test. It grew the metal in just 2 of 12 more that had been set aside as poorer tests. It grew a conducting nitride in 2 of 10 that did, and only from 450 °C. Of 28 that gave an oxide, another nitride or nothing, it wrongly grew the conductor in 11 (4 with that crowding), and nothing in 14. With O₂ or O₃ as the only co-reactant, all 12 processes of Co, Cu, Ni and W really gave oxides, but it gave the metal in 7. It was off by a mean 122 K (23% of the absolute temperature; +89 K with its sign) in 11 lowest reported temperatures of growth, most of all on the nitrides, against 79 K for guessing their median. In 11 temperatures of decomposition, many only bounds and none on Cu or Ni, it was off by 264 K (51%; +264 K), or 135 K (26%; +84 K) with graphite, against 66 K. Those figures count as 650 °C the 2 that didn't grow below that, and the 7 that didn't decompose (1 with graphite).", "Against the tabulated enthalpies of 26 whole reactions of 12 precursors (halides, carbonyls and RuO₄), for each molecule of precursor, the mean absolute error was 1.57 eV (47% of the mean size) in rev-vdW-DF2, 1.59 (47%) in r²SCAN+rVV10, 1.94 (57%) in optB88-vdW and 1.76 (52%) in RPBE. Every one was too far uphill in every method, so the methods' spread doesn't show this error. VASP repeated three of them in all but RPBE, and was a further 0.05 to 0.36 eV uphill (2% to 13% of the error). In rev-vdW-DF2, 93 differences between them of over 0.3 eV (5.1 on average) were 15% off, and 95% had the right sign. So rev-vdW-DF2 missed our pass mark (0.5 eV and 15%). For 3 that burn two precursors' ligands, the mean absolute error was 5.53 eV (8.9% of the mean size) in rev-vdW-DF2, 4.46 (7.1%) in r²SCAN+rVV10, 5.67 (9.1%) in optB88-vdW and 4.88 (7.8%) in RPBE. So rev-vdW-DF2 missed our pass mark (the same).", "Against 15 barriers of small molecules on Ru, Rh, Ir and NiAl, derived from measurements (three are those of functionals that match molecular beams, one of them RPBE), the mean absolute error was 0.41 eV (46% of the mean size) in rev-vdW-DF2, 0.50 (55%) in r²SCAN+rVV10, 0.35 (39%) in optB88-vdW and 0.16 (18%) in RPBE. On average rev-vdW-DF2 put the 7 from the gas 0.56 eV (77%) too low, the 5 splittings on the surface 0.29 eV (31%) too low and the 3 recombinations 0.28 eV (22%) too high. In rev-vdW-DF2, 29 differences between them of over 0.2 eV (0.87 on average) were 58% off, and 86% had the right sign. So rev-vdW-DF2 missed our pass mark (0.2 eV and 25%, with differences under 50% off and 85% right in sign). RPBE met it. Trends between faces are barely tested. No measured case had a halogen, a precursor or a large ligand, or was on Mo or a silicide.", "Against 9 binding energies of H, O and small molecules on Ru, Rh and Ir, derived from measurements, the mean absolute error was 0.33 eV (29% of the mean size) in rev-vdW-DF2, 0.49 (43%) in r²SCAN+rVV10, 0.33 (29%) in optB88-vdW and 0.29 (25%) in RPBE. In rev-vdW-DF2, all of them were too strong. RPBE's error is mostly that of NH₃ and two alkanes, which it binds too weakly or not at all. In rev-vdW-DF2, 7 differences between them of over 0.2 eV (0.61 on average) were 25% off, and 100% had the right sign. So rev-vdW-DF2 missed our pass mark (0.2 eV and 25%, with differences under 50% off and 85% right in sign). Trends between faces are barely tested. No measured case had a halogen, a precursor or a large ligand, or was on Mo or a compound."], "this_network": {"fragments": 25, "steps": {"with a saddle": 29, "with no saddle on their lowest proposed path": 1, "dropped, since a fragment of theirs falls apart by itself": 2, "left out for want of a value": 1}, "layers": 7, "left_out": ["SiCl* + H* → HCl* + Si*"]}, "how_steps_are_given": "Each functional's list is the reaction energy and the barrier (electronic, in eV), and log10 of the rate constant per second at 200, 300 and 400 °C. All are for the bare face, and count from reactants that lie apart, so crowding changes them. A rate is the constant times each reactant's coverage, and a landing's is for one site at its dose's pressure. The bonds and the prefactor are rev-vdW-DF2's, and the prefactor goes with the electronic barrier at 300 °C. The lists of fastest steps rank only scissions, chosen transfers and desorption, and not additions or most other reverse steps, which may be faster.", "cycle": {"simulation": "rev-vdW-DF2's at 500 °C", "outcome": "self-limited growth, off the film's composition", "its last cycle's balance for each Hf atom, to two figures, without traces but with side reactions, which an endless supply of gas can make huge": "HfCl4(g) + 8 SiH3Cl(g) → HfSi2(s) + 0.87 SiH2Cl2(g) + 5.1 SiCl2(g) + 11 H2(g)", "route": "One closed route along that cycle's net flows, for one unit of HfSi2. Others run beside it, so its net reaction needn't be the balance.", "net": {"reaction": "HfCl4(g) + 8 SiH3Cl(g) → HfSi2(s) + 6 SiCl2(g) + 12 H2(g)", "electronic energy, and free energy at 200, 300 and 400 °C with each gas at 1 bar, in eV": {"rev-vdW-DF2": [8.28, 2.44, 1.36, 0.27], "r²SCAN+rVV10": [10.56, 4.72, 3.64, 2.55], "optB88-vdW": [8.81, 2.97, 1.89, 0.8], "RPBE": [8.92, 3.08, 2.0, 0.91]}, "agreement": "The functionals agree on the sign at 300 °C, where they differ by up to 2.28 eV, or 103% of its mean size."}, "doses": [{"dose": "HfCl4", "sum": "HfCl4(g) + 8 Cl* + 7 Si* → HfSi(s) + 6 SiCl2(g)", "steps": [{"step": "HfCl4(g) → HfCl4*", "rev-vdW-DF2": [-2.69, 0.0, 3.7, 3.6, 3.6], "r²SCAN+rVV10": [-2.87, 0.0, 3.7, 3.6, 3.6], "optB88-vdW": [-2.71, 0.0, 3.7, 3.6, 3.6], "RPBE": [-1.09, 0.0, 3.7, 3.6, 3.6]}, {"step": "HfCl4* → HfCl3* + Cl*", "rev-vdW-DF2": [0.08, 0.4, 8.4, 9.2, 9.7], "r²SCAN+rVV10": [0.07, 0.42, 8.2, 9.0, 9.5], "optB88-vdW": [0.05, 0.38, 8.7, 9.4, 9.8], "RPBE": [-0.21, 0.44, 8.0, 8.8, 9.4], "bonds_at_the_saddle": "Hf–Cl 3.12 Å", "log10_prefactor": 12.7}, {"step": "HfCl3* → HfCl2* + Cl*", "rev-vdW-DF2": [0.56, 0.81, 3.7, 5.1, 6.2], "r²SCAN+rVV10": [0.69, 0.95, 2.1, 3.9, 5.1], "optB88-vdW": [0.57, 0.85, 3.2, 4.8, 5.9], "RPBE": [0.62, 1.06, 1.0, 3.0, 4.4], "bonds_at_the_saddle": "Hf–Cl 3.42 Å", "log10_prefactor": 12.3}, {"step": "HfCl2* → HfCl* + Cl*", "rev-vdW-DF2": [1.06, 1.35, -1.1, 1.4, 3.1], "r²SCAN+rVV10": [1.22, 1.5, -2.7, 0.1, 2.0], "optB88-vdW": [1.03, 1.35, -1.1, 1.4, 3.1], "RPBE": [0.99, 1.22, 0.3, 2.6, 4.2], "bonds_at_the_saddle": "Hf–Cl 3.23 Å", "log10_prefactor": 13.3}, {"step": "HfCl* → Hf* + Cl*", "rev-vdW-DF2": [0.97, 1.15, 0.5, 2.6, 4.1], "r²SCAN+rVV10": [1.14, 1.3, -1.2, 1.2, 2.9], "optB88-vdW": [0.94, 1.16, 0.4, 2.5, 4.0], "RPBE": [0.93, 1.25, -0.6, 1.7, 3.4], "bonds_at_the_saddle": "Hf–Cl 3.28 Å", "log10_prefactor": 12.7}, {"step": "Hf* → Hf(s)", "reaction_energy_eV": {"rev-vdW-DF2": -1.46, "r²SCAN+rVV10": -1.71, "optB88-vdW": -1.49, "RPBE": -1.51}}, {"step": "1/2 Hf(s) + Si* → 1/2 HfSi2(s)", "times": "2", "reaction_energy_eV": {"rev-vdW-DF2": -0.97, "r²SCAN+rVV10": -1.07, "optB88-vdW": -0.96, "RPBE": -0.96}}, {"step": "HfSi2(s) → HfSi(s) + Si*", "reaction_energy_eV": {"rev-vdW-DF2": 0.21, "r²SCAN+rVV10": 0.19, "optB88-vdW": 0.21, "RPBE": 0.19}}, {"step": "Cl* + Si* → SiCl*", "times": "6", "rev-vdW-DF2": [0.46, 0.61, 5.9, 7.1, 7.8], "r²SCAN+rVV10": [0.58, 0.75, 4.4, 5.8, 6.8], "optB88-vdW": [0.44, 0.62, 5.8, 6.9, 7.7], "RPBE": [0.55, 0.74, 4.5, 5.9, 6.8], "bonds_at_the_saddle": "Si–Cl 2.59 Å", "log10_prefactor": 12.4}, {"step": "SiCl* + Cl* → SiCl2*", "times": "6", "rev-vdW-DF2": [0.29, 0.39, 8.6, 9.3, 9.8], "r²SCAN+rVV10": [0.3, 0.48, 7.7, 8.5, 9.2], "optB88-vdW": [0.36, 0.42, 8.2, 9.0, 9.5], "RPBE": [0.42, 0.53, 7.1, 8.1, 8.8], "bonds_at_the_saddle": "Si–Cl 2.88 Å", "log10_prefactor": 12.7}, {"step": "SiCl2* → SiCl2(g)", "times": "6", "rev-vdW-DF2": [2.66, 2.66, -10.6, -5.8, -2.5], "r²SCAN+rVV10": [2.86, 2.86, -12.6, -7.5, -4.0], "optB88-vdW": [2.62, 2.62, -10.1, -5.4, -2.2], "RPBE": [1.68, 1.68, -0.1, 2.8, 4.8], "log10_prefactor": 17.6}]}, {"dose": "SiH3Cl", "sum": "HfSi(s) + 8 SiH3Cl(g) → HfSi2(s) + 12 H2(g) + 8 Cl* + 7 Si*", "steps": [{"step": "SiH3Cl(g) → SiH3Cl*", "times": "8", "rev-vdW-DF2": [-1.59, 0.0, 5.0, 5.0, 4.9], "r²SCAN+rVV10": [-1.66, 0.0, 5.0, 5.0, 4.9], "optB88-vdW": [-1.49, 0.0, 5.0, 5.0, 4.9], "RPBE": [-0.69, 0.0, 5.0, 5.0, 4.9]}, {"step": "SiH3Cl* → SiH2Cl* + H*", "times": "8", "rev-vdW-DF2": [0.01, 0.27, 11.1, 11.6, 11.9], "r²SCAN+rVV10": [0.07, 0.31, 10.7, 11.2, 11.6], "optB88-vdW": [0.0, 0.24, 11.5, 11.9, 12.1], "RPBE": [0.05, 0.23, 11.5, 11.9, 12.2], "bonds_at_the_saddle": "Si–H 2.04 Å", "log10_prefactor": 13.9}, {"step": "SiH2Cl* → SiHCl* + H*", "times": "8", "rev-vdW-DF2": [0.04, 0.31, 10.2, 10.8, 11.1], "r²SCAN+rVV10": [0.04, 0.3, 10.4, 10.9, 11.2], "optB88-vdW": [0.07, 0.37, 9.6, 10.2, 10.7], "RPBE": [0.07, 0.32, 10.2, 10.7, 11.1], "bonds_at_the_saddle": "Si–H 2.02 Å", "log10_prefactor": 13.5}, {"step": "SiHCl* → SiH* + Cl*", "times": "8", "rev-vdW-DF2": [-0.16, 0.04, 12.3, 12.3, 12.4], "r²SCAN+rVV10": [-0.12, 0.13, 11.3, 11.5, 11.7], "optB88-vdW": [-0.21, 0.07, 12.0, 12.1, 12.2], "RPBE": [-0.19, 0.16, 11.1, 11.4, 11.5], "bonds_at_the_saddle": "Si–Cl 2.74 Å", "log10_prefactor": 12.7}, {"step": "SiH* → Si* + H*", "times": "8", "rev-vdW-DF2": [-0.11, 0.29, 10.8, 11.2, 11.5], "r²SCAN+rVV10": [-0.16, 0.29, 10.7, 11.1, 11.5], "optB88-vdW": [-0.02, 0.39, 9.7, 10.3, 10.8], "RPBE": [-0.07, 0.35, 10.1, 10.7, 11.1], "bonds_at_the_saddle": "Si–H 1.92 Å", "log10_prefactor": 13.7}, {"step": "HfSi(s) + Si* → HfSi2(s)", "reaction_energy_eV": {"rev-vdW-DF2": -0.21, "r²SCAN+rVV10": -0.19, "optB88-vdW": -0.21, "RPBE": -0.19}}, {"step": "2 H* → H2*", "times": "12", "rev-vdW-DF2": [0.09, 0.67, 6.5, 7.7, 8.6], "r²SCAN+rVV10": [0.1, 0.71, 6.1, 7.4, 8.3], "optB88-vdW": [0.05, 0.66, 6.6, 7.8, 8.6], "RPBE": [-0.03, 0.62, 7.1, 8.2, 9.0], "bonds_at_the_saddle": "H–H 1.29 Å", "log10_prefactor": 13.6}, {"step": "H2* → H2(g)", "times": "12", "rev-vdW-DF2": [0.38, 0.38, 11.0, 11.6, 11.9], "r²SCAN+rVV10": [0.44, 0.44, 10.4, 11.1, 11.5], "optB88-vdW": [0.37, 0.37, 11.2, 11.7, 12.1], "RPBE": [0.18, 0.18, 13.0, 13.1, 13.1], "log10_prefactor": 14.9}]}]}, "competing_reactions": {"fastest_steps_of_each_reactant_and_ligand": {"HfCl4*": [{"step": "HfCl4* → HfCl3* + Cl*", "values": "as above"}, {"step": "HfCl4* + SiH3* → HfCl3* + SiH3Cl*", "rev-vdW-DF2": [0.5, 0.88, 3.3, 5.0, 6.2], "r²SCAN+rVV10": [0.53, 1.01, 2.0, 3.9, 5.3], "optB88-vdW": [0.53, 0.82, 4.0, 5.5, 6.6], "RPBE": [0.3, 1.02, 1.9, 3.8, 5.2], "bonds_at_the_saddle": "Hf–Cl 3.21 Å, Cl–Si 3.08 Å", "log10_prefactor": 12.8}, {"step": "HfCl4* + Si* → HfCl3* + SiCl*", "rev-vdW-DF2": [0.54, -3.3, -0.5, 1.4], "r²SCAN+rVV10": [0.65, 1.63, -4.8, -1.8, 0.3], "optB88-vdW": [0.49, 1.49, -3.3, -0.6, 1.4], "RPBE": [0.34, 1.53, -3.7, -0.9, 1.1], "bonds_at_the_saddle": "Hf–Cl 3.77 Å, Cl–Si 2.15 Å", "log10_prefactor": 12.5}, {"step": "HfCl4* → HfCl4(g)", "rev-vdW-DF2": [2.69, 2.69, -10.3, -5.5, -2.2], "r²SCAN+rVV10": [2.87, 2.87, -12.2, -7.1, -3.5], "optB88-vdW": [2.71, 2.71, -10.5, -5.6, -2.3], "RPBE": [1.09, 1.09, 6.8, 8.6, 9.8], "log10_prefactor": 18.2}], "SiH3Cl*": [{"step": "SiH3Cl* → SiH3* + Cl*", "rev-vdW-DF2": [-0.42, 0.02, 12.5, 12.5, 12.6], "r²SCAN+rVV10": [-0.46, 0.03, 12.4, 12.4, 12.5], "optB88-vdW": [-0.48, 0.02, 12.5, 12.6, 12.6], "RPBE": [-0.52, 0.03, 12.4, 12.5, 12.5], "bonds_at_the_saddle": "Si–Cl 2.56 Å", "log10_prefactor": 12.7}, {"step": "SiH3Cl* → SiH2Cl* + H*", "values": "as above"}, {"step": "SiH3Cl* → SiH3Cl(g)", "rev-vdW-DF2": [1.59, 1.59, 0.4, 3.3, 5.2], "r²SCAN+rVV10": [1.66, 1.66, -0.4, 2.6, 4.7], "optB88-vdW": [1.49, 1.49, 1.4, 4.1, 5.9], "RPBE": [0.69, 0.69, 10.0, 11.2, 12.0], "log10_prefactor": 17.2}]}, "the_precursor_alone": {"about": "One dose and purge of the precursor on the clean face at 400 °C, in rev-vdW-DF2's simulation.", "gases_given_off_less_taken_up_per_nm2": {"HfCl4(g)": -1.1}, "left_on_each_nm2": {"Cl*": 0.98, "HfCl3*": 0.97, "HfCl4*": 0.098, "Si*": 0.06}, "one_of_its_routes": "HfCl4(g) → HfCl3* + Cl*", "steps": [{"step": "HfCl4(g) → HfCl4*", "values": "as above"}, {"step": "HfCl4* → HfCl3* + Cl*", "values": "as above"}]}, "by_thermodynamics": {"about": "Each reactant's most favourable overall reaction by itself or with the film, whatever its rate, among the calculated solids and this network's gases, by rev-vdW-DF2's free energy at 300 °C.", "HfCl4": "none", "SiH3Cl": {"reaction": "3/2 HfSi(s) + SiH3Cl(g) → 5/4 HfSi2(s) + 1/4 HfCl4(g) + 3/2 H2(g)", "electronic energy, and free energy at 200, 300 and 400 °C with each gas at 1 bar, in eV": {"rev-vdW-DF2": [-0.55, -0.94, -1.0, -1.08], "r²SCAN+rVV10": [-0.42, -0.8, -0.87, -0.94], "optB88-vdW": [-0.47, -0.85, -0.91, -0.99], "RPBE": [-0.34, -0.72, -0.79, -0.86]}, "agreement": "The functionals agree on the sign at 300 °C, where they differ by up to 0.21 eV, or 24% of its mean size."}}, "decomposition_in_the_gas": {"method": "Single points in Gaussian bases in our DFT code, on PBE0-D3(BJ) structures, for the single steps that a search with the learned potential OrbMol-v2 found likeliest. Saddles have transition-state theory's rates, and bonds that break without one a ceiling, from rejoining at every collision. The rates are for 10 Pa of the vapour in 100 Pa of N2, and are forward ones alone, so less is lost where the products rejoin. Surfaces, chains and routes of several steps aren't counted, and can be far faster. Against 5 measured rates of silanes' and aluminium alkyls' eliminations at high pressure, the rates were off by a mean factor of 18.1 in ωB97M-V, 19.8 in PBE0-D3(BJ) and 86.0 in r²SCAN-D4. As free-energy barriers, in ωB97M-V, 8 differences between them of over 0.2 eV (0.68 on average) were 29% off, and 100% had the right sign. So ωB97M-V missed our pass mark (tenfold, with differences under 50% off and 85% right in sign). No transition metal's rate was checked, nor the slowing at low pressure. These rates aren't in the simulation.", "HfCl4": {"fastest_at_400_°C": "HfCl4 → HfCl3 + Cl", "log10 of a ceiling on the calculated channels' forward rate per second at 200, 300 and 400 °C": {"ωB97M-V": [-38.3, -28.7, -22.1], "PBE0-D3(BJ)": [-37.9, -28.4, -21.9], "r²SCAN-D4": [-38.5, -28.9, -22.3], "ωB97M(2)": [-38.2, -28.6, -22.1], "CCSD(T)": [-38.0, -28.5, -22.0]}}, "SiH3Cl": {"fastest_at_400_°C": "SiH3Cl → SiHCl + H2", "log10 of the calculated channels' forward rate per second at 200, 300 and 400 °C": {"ωB97M-V": [-16.1, -11.2, -7.7], "PBE0-D3(BJ)": [-14.9, -10.2, -6.9], "r²SCAN-D4": [-14.4, -9.8, -6.6], "ωB97M(2)": [-17.2, -12.1, -8.5], "CCSD(T)": [-16.5, -11.5, -8.0]}}}}, "simulated_growth": {"about": "Simulated every 25 °C. Growth is the metal's atoms a nm² in the last cycle, and counts from 0.15. It's unlimited, as in chemical vapour deposition, if it's over 30 or if a dose of the precursor by itself still deposits over a quarter as much after 200 to 1,900 s of it, on the shared steps, which lack any traps or routes that this cycle's add. That deposit may then still be changing, by tenfold or more. What one reactant deposits otherwise is named at about that share, and etching is a net loss of the metal. Such rates assume an endless supply of gas. Self-limited growth needn't be saturated, since the cycle may clear the residues that stop a reactant by itself. A window is where growth is self-limited, the metal's share of the deposit is within 9 at.% of the film's, the precursor doesn't go on depositing with its residues, and no foreign solid is named. One is named only if it's favoured at the end of every dose (in unlimited growth, of the precursor's), among the elements and the incomplete set of compounds, nearly all binary, that were calculated. The face also has to hold over one atom a nm² of each of its foreign elements, even if only in whole ligands, so a solid may be favoured within a window too. Of several, the one that gains most for each of its atoms is named, though another may be more stable. All four functionals put every checked deposition from a halide, a carbonyl or RuO4 too far uphill, by about half of its enthalpy's mean size, so a lack of growth, or etching, may be false even where they agree.", "rev-vdW-DF2": {"outcomes": {"50 to 475 °C": "no growth of HfSi", "500 to 650 °C": "self-limited growth, off the film's composition"}, "°C": [100, 150, 200, 250, 300, 350, 400], "Hf in a cycle": [0, 0, 0, 0, 0, 0, 0], "Si in a cycle": [0, 0, 0, 0, 0, 0, 0], "Hf from the precursor alone": [0, 0, 0, 0, 0, 0, 0], "at_400_°C_where_the_cycles_give_no_growth": {"left_on_each_nm2": {"Si*": 18, "HfCl3*": 1.8, "Cl*": 0.062}, "most_limiting_step": "HfCl4* → HfCl4(g), in the dose and purge of SiH3Cl. Its barrier on the bare face is 2.69 eV. Made ten times faster both ways, it raises the growth a few cycles later from 0.001 to 0.0073, the most of 3 tried that pile up no residue. Over the last 20 of 200 more cycles the mean growth is 0.0044 with that haste, and 0.0014 without."}}, "r²SCAN+rVV10": {"outcomes": {"50 to 575 °C": "no growth of HfSi", "600 to 650 °C": "self-limited growth, off the film's composition"}, "°C": [100, 150, 200, 250, 300, 350, 400], "Hf in a cycle": [0, 0, 0, 0, 0, 0, 0], "Si in a cycle": [0, 0, 0, 0, 0, 0, 0], "Hf from the precursor alone": [0, 0, 0, 0, 0, 0, 0], "at_400_°C_where_the_cycles_give_no_growth": {"left_on_each_nm2": {"Si*": 17, "HfCl3*": 2.1, "Cl*": 0.22, "HfCl4*": 0.097}}}, "optB88-vdW": {"outcomes": {"50 to 475 °C": "no growth of HfSi", "500 to 650 °C": "self-limited growth, off the film's composition"}, "°C": [100, 150, 200, 250, 300, 350, 400], "Hf in a cycle": [0, 0, 0, 0, 0, 0, 0], "Si in a cycle": [0, 0, 0, 0, 0, 0, 0], "Hf from the precursor alone": [0, 0, 0, 0, 0, 0, 0], "at_400_°C_where_the_cycles_give_no_growth": {"left_on_each_nm2": {"Si*": 16, "HfCl3*": 2.0}, "most_limiting_step": "HfCl4* → HfCl4(g), in the dose and purge of SiH3Cl. Its barrier on the bare face is 2.71 eV. Made ten times faster both ways, it raises the growth a few cycles later from 0.0014 to 0.0065, the most of 5 tried that pile up no residue. Over the last 20 of 200 more cycles the mean growth is 0.0034 with that haste, and 0.0015 without."}}, "RPBE": {"outcomes": {"50 to 650 °C": "no growth of HfSi"}, "°C": [100, 150, 200, 250, 300, 350, 400], "Hf in a cycle": [0, 0, 0, 0, 0, 0, 0], "Si in a cycle": [0, 0, 0, 0, 0, 0, 0], "Hf from the precursor alone": [0, 0, 0, 0, 0, 0, 0], "at_400_°C_where_the_cycles_give_no_growth": {"left_on_each_nm2": {"Si*": 15, "Cl*": 0.99}, "most_limiting_step": "HfCl* → Hf* + Cl*, in the dose and purge of HfCl4. Its barrier on the bare face is 1.25 eV. Made ten times faster both ways, it raises the growth a few cycles later from 1.6e-08 to 1.6e-07, the most of 21 tried that pile up no residue. Over the last 20 of 200 more cycles the mean growth is 2.1e-07 with that haste, and 2.1e-08 without. It makes a bare adatom, which real growth may not need."}}, "rev-vdW-DF2, if every adsorbate crowds every other": {"50 to 650 °C": "no growth of HfSi"}, "rev-vdW-DF2, if a metal atom can join or leave the film with one halogen, as at a kink": {"50 to 400 °C": "no growth of HfSi", "425 to 650 °C": "self-limited growth, off the film's composition"}}, "one_simulated_cycle": {"about": "Cycle 9 of rev-vdW-DF2's simulation at 500 °C, on each nm². Only the largest amounts are given.", "doses": [{"dose": "HfCl4", "gases_given_off_less_taken_up": {"SiCl2(g)": 1.1, "HfCl4(g)": -0.86}, "left_after_its_purge": {"Si*": 15, "HfCl3*": 0.68, "Cl*": 0.2}, "change_in_solids": {"HfSi(s)": 0.29, "HfSi2(s)": -0.12}}, {"dose": "SiH3Cl", "gases_given_off_less_taken_up": {"H2(g)": 2.4, "SiH3Cl(g)": -1.7, "HfCl4(g)": 0.64, "SiH2Cl2(g)": 0.19, "HCl(g)": 0.0054}, "left_after_its_purge": {"Si*": 16, "Cl*": 0.89}, "change_in_solids": {"HfSi2(s)": 0.33, "HfSi(s)": -0.29}}]}, "simulated_window_up_to_400_°C": {"rev-vdW-DF2": "none", "r²SCAN+rVV10": "none", "optB88-vdW": "none", "RPBE": "none", "agreement": "No functional has one.", "rev-vdW-DF2, if every adsorbate crowds every other": "none", "rev-vdW-DF2, if the steps whose tops weren't found have no barrier": "none", "rev-vdW-DF2, if a metal atom can join or leave the film with one halogen, as at a kink": "none"}}